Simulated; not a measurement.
{"formula": "Sr2IrSn8", "space_group": "P4/mmm", "property": "plasma frequency and Fermi velocity", "method": {"name": "r²SCAN", "program": "The DFT code and BoltzTraP2 26.3.1", "known_error": "In our tests on 28 metals, its plasma frequencies missed the measured ones by 13% in the median and were mostly too high, most of all in the magnets Fe and FeSn, at 1.7 and 2.6 times the measured."}, "notes": ["BoltzTraP2 interpolated the bands from 1155 irreducible k-points. The sums over the Fermi surface are at 300 K, without spin–orbit coupling. The plasma frequency is Drude's, unscreened. All electrons are taken to have one mean free path λ, which isn't calculated. Correlations that make electrons heavier are left out.", "The remaining notes are on the crystal's structure and ground state.", "r²SCAN puts grey tin, the reference for Sn, about 0.1 eV per atom too far below white tin, the metal (against the real difference in Mehl et al., arXiv:2010.07168). So a metal's formation energy can be about 0.1 eV too high for each Sn atom, as our fit to measured intermetallics also finds, with a wide scatter. That changes its energy above the hull only where elemental Sn is a competing phase."], "values": {"plasma_frequency_eV": 3.26, "rms_fermi_velocity_1e5_m_per_s": 6.56, "resistivity_times_mean_free_path_1e-16_ohm_m2": 32.4, "lowest_plasma_frequency_eV": 2.59, "highest_plasma_frequency_eV": 3.55, "resistivity_times_mean_free_path_along_best_axis_1e-16_ohm_m2": 27.9, "resistivity_times_mean_free_path_along_worst_axis_1e-16_ohm_m2": 47.8}, "structure": {"cell": {"a": 4.769, "c": 12.734}, "sites": [["Sr", "2g", 0, 0, 0.3046], ["Ir", "1a", 0, 0, 0], ["Sn", "2e", 0, 0.5, 0.5], ["Sn", "2h", 0.5, 0.5, 0.302], ["Sn", "4i", 0, 0.5, 0.1176]], "relaxed_in": "r²SCAN", "starting_structure": "a calculated one from the Alexandria database"}, "ground_state": {"method": "r²SCAN", "program": "dft", "energy_above_hull_meV_per_atom": 93, "magnetic_order": "none"}, "notes_on_the_results": {"notes": ["The plasma frequency is 3.55 eV in the ab plane and 2.59 along c, with a root mean square of 3.26. On their own k-mesh, these sums have 0.25 states per eV and atom at the Fermi level.", "The resistivity times λ is 27.9 × 10⁻¹⁶ Ω m² in the ab plane and 47.8 along c, with a harmonic mean of 32.4."]}, "run_times": {"this_property": ["r²SCAN single point with band energies (11 atoms, 144 k-points, bands at 40 k-points): 15 s on 4 vCPUs (AMD EPYC).", "r²SCAN single point with band energies, 8 runs (11 atoms, 144 k-points): from 11 s (bands at 84 k-points) to 46 s (bands at 1,155 k-points) on 16 vCPUs (AMD EPYC), summing to 4.0 min.", "BoltzTraP2, band interpolation and Boltzmann transport, 5 runs (11 atoms): from 3 s (7 bands, 40 irreducible k-points) to 12 s (7 bands, 1,155 irreducible k-points) on 4 vCPUs (AMD EPYC), summing to 27 s.", "Together these used 67 vCPU-minutes."]}}